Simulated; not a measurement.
{"formula": "BaPd4B", "space_group": "Pnma", "property": "electric field gradients and quadrupole couplings", "method": {"name": "r²SCAN", "program": "our DFT code", "known_error": "In our tests on 74 crystals, 83 quadrupole couplings of various elements lay typically 10% from the measured ones, and within 25% four times in five, though small ones can be far off."}, "notes": ["The gradients are for atoms at rest. Vzz is the tensor's principal value of largest size. A coupling is the size of eQVzz/h, for the isotope's tabulated quadrupole moment Q (Stone, IAEA, INDC(NDS)-0833, 2021). A site's number counts its element's sites in the structure's order."], "caution": "Some of these results are doubtful; see the notes after them.", "values": {"sites": {"Ba": {"Vzz_1e21_V_per_m2": -10.2, "asymmetry": 0.86, "isotope": "137Ba", "quadrupole_coupling_size_MHz": 58.0, "highest_NQR_line_MHz": 32.4}, "Pd1": {"Vzz_1e21_V_per_m2": -9.69, "asymmetry": 0.92, "isotope": "105Pd", "quadrupole_coupling_size_MHz": 155, "highest_NQR_line_MHz": 41.5}, "Pd2": {"Vzz_1e21_V_per_m2": -7.74, "asymmetry": 0.01, "isotope": "105Pd", "quadrupole_coupling_size_MHz": 123, "highest_NQR_line_MHz": 37.0}, "Pd3": {"Vzz_1e21_V_per_m2": -8.38, "asymmetry": 0.55, "isotope": "105Pd", "quadrupole_coupling_size_MHz": 134, "highest_NQR_line_MHz": 38.1}, "B": {"Vzz_1e21_V_per_m2": -0.64, "asymmetry": 0.52, "Vzz_axis": "at 42° to its shortest bond (to Pd)", "isotope": "11B", "quadrupole_coupling_size_MHz": 0.629, "highest_NQR_line_MHz": 0.328}}}, "structure": {"cell": {"a": 6.14, "b": 5.642, "c": 12.064}, "sites": [["Ba", "4c", 0.1862, 0.25, 0.1645], ["Pd", "4c", 0.1077, 0.25, 0.7323], ["Pd", "4c", 0.4364, 0.25, 0.5595], ["Pd", "8d", 0.1664, 0.506, 0.4185], ["B", "4c", 0.097, 0.25, 0.5517]], "relaxed_in": "r²SCAN", "starting_structure": "a calculated one from the Materials Project"}, "ground_state": {"method": "r²SCAN", "program": "our DFT code", "energy_above_hull_meV_per_atom": 0, "magnetic_order": "none"}, "notes_on_the_results": {"notes": ["By Löwdin's projections, B's p orbital along the axis of Vzz holds 0.89 electrons, and the two across it 0.75 each on average. These counts move charge from anions to cations, so they compare only between sites with like neighbours, and to about 0.03 electron. In our tests an imbalance of under 0.2 electron followed the gradient poorly.", "The gradient at Pd1, Pd2 and Pd3 is what is left of large parts that cancel. In our repeats of gradients over 0.3 × 10²¹ V/m² that passed our other checks, our DFT code's and VASP's sizes differed by over a quarter at 3 of 36 sites of Pd and 12 of 55 of Pt.", "At Ba, Pd1, Pd2 and Pd3, a coarser mesh of k-points may change the gradient by up to a quarter, or by 0.04 × 10²¹ V/m² where it is small.", "Where the asymmetry is near 1, Vzz's sign and axis say little."]}, "run_times": {"this_property": ["Our DFT code, r²SCAN single point with electric field gradients, 2 runs (24 atoms): 28 s (216 k-points) and 44 s (448 k-points) on 16 vCPUs (AMD EPYC).", "Our DFT code, r²SCAN single point (24 atoms, 216 k-points): 41 s on 16 vCPUs (AMD EPYC).", "Together these used 30 vCPU-minutes."]}}